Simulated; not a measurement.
{"material": "amorphous Zr₀.₉La₀.₁O₁.₉₅ on SiGe", "family": "amorphous insulators on silicon, germanium and other cubic channels", "design": {"channel": "SiGe", "host": "Zr", "guest": "La", "share": 0.1, "nitrogen": 0}, "what": "one cell of amorphous Zr₀.₉La₀.₁O₁.₉₅", "formula": "La4Zr31O68", "method": "Quenched from the melt with the learned potential PET-MAD, which also gave the vibrations, and relaxed with its cell in r²SCAN (our DFT code). The gap with vibrations is from one snapshot, so its difference from the gap at rest is noisy. A gap is at Γ. It passes over one filled level for every 20 anions, and up to as many empty ones that are spread over fewer than ten atoms. The optical permittivity is from r²SCAN in VASP.", "check_against_measurements": {"summary": "This method failed its check, against internal photoemission from one group on 12 channels and photoemission from seven groups on silicon. Between channels, a change in the insulator's conduction edge over the channel's valence edge was 0.68 eV off (root mean square), where 0.5 was allowed and predicting no change gives 0.70. A change of insulator was 0.69 eV off for electrons, against 0.64, and 0.87 for holes, against 0.92. Without silica, both were about twice as far off as predicting no change. Against internal photoemission, the conduction edges of insulators other than silica lay 0.5 eV too low on silicon, on average, and 0.5 eV too high on germanium. Barriers for holes were 0.7 eV too high on average, and Al₂O₃'s and HfO₂'s on silicon 0.9 to 2.3 eV too high. Nine of the alloy channels weren't compared, SiGe among them. The channel's gap, which the barrier for electrons subtracts, is unchecked, as are the density, the permittivity and the bonds.", "properties": {}}, "caveats": ["By our own rule, a cell is partly crystallised if its cations' strongest Bragg peak is over half a perfect crystal's. Glassy ones have 0.15 to 0.4 of it, and some lie between.", "The hybrid's gaps of these glasses can miss those of real films by about 2 eV either way. Silica's is 9.9 eV against a measured 8.9 (Afanas'ev and Stesmans, 2000)."], "quench_ps": 14.1, "partly_crystallised": false, "density_g_cm3": 5.377, "optical_permittivity_zz": 4.454, "gap_ev": {"r2scan": 4.302, "hse06": 5.382, "dielectric_dependent_pbe0": 5.906, "dielectric_dependent_pbe0_with_vibrations": 5.82}, "cations": {"La": {"anions_around": 7.0, "median_bond_angstrom": 2.492}, "Zr": {"anions_around": 6.419, "median_bond_angstrom": 2.121}}, "largest_force_left_ev_angstrom": 0.06, "structure_from_learned_potential": {"lattice_angstrom": [[11.11, 0.0, 0.0], [0.0, 11.11, 0.0], [0.0, 0.0, 11.11]], "sites_fractional": [["O", 0.0292, 0.6959, 0.7096], ["O", 0.7461, 0.9144, 0.8785], ["O", 0.9938, 0.6726, 0.4776], ["O", 0.1831, 0.7813, 0.404], ["Zr", 0.748, 0.1917, 0.3106], ["Zr", 0.2487, 0.4197, 0.719], ["O", 0.66, 0.2066, 0.1471], ["Zr", 0.6991, 0.9946, 0.0541], ["O", 0.3233, 0.4627, 0.1229], ["O", 0.919, 0.5717, 0.2699], ["Zr", 0.4534, 0.8481, 0.1255], ["O", 0.5203, 0.1542, 0.7154], ["Zr", 0.5591, 0.476, 0.7097], ["O", 0.0666, 0.0618, 0.5514], ["O", 0.9215, 0.2459, 0.5812], ["Zr", 0.4893, 0.6275, 0.3819], ["Zr", 0.1522, 0.0008, 0.7027], ["Zr", 0.7389, 0.8979, 0.3399], ["O", 0.8245, 0.4599, 0.0963], ["Zr", 0.0904, 0.2701, 0.9498], ["O", 0.4455, 0.6942, 0.2107], ["Zr", 0.8075, 0.3074, 0.7215], ["O", 0.328, 0.2698, 0.3141], ["La", 0.4247, 0.2045, 0.5295], ["O", 0.0913, 0.3912, 0.0923], ["O", 0.7919, 0.136, 0.9618], ["O", 0.4191, 0.3804, 0.653], ["O", 0.2193, 0.2779, 0.5819], ["O", 0.507, 0.7988, 0.9651], ["O", 0.423, 0.7693, 0.5077], ["Zr", 0.2791, 0.1068, 0.2172], ["O", 0.2019, 0.8294, 0.6322], ["O", 0.1938, 0.9108, 0.8667], ["Zr", 0.9029, 0.0313, 0.8587], ["O", 0.8194, 0.3552, 0.3428], ["O", 0.1313, 0.1357, 0.3194], ["O", 0.5844, 0.947, 0.1983], ["O", 0.9584, 0.9383, 0.705], ["O", 0.2955, 0.6003, 0.6966], ["O", 0.4434, 0.4702, 0.8676], ["Zr", 0.4647, 0.5471, 0.0303], ["Zr", 0.9911, 0.0765, 0.2095], ["Zr", 0.2604, 0.4531, 0.307], ["La", 0.3519, 0.7682, 0.8049], ["O", 0.6623, 0.5832, 0.2994], ["O", 0.8461, 0.6424, 0.8837], ["O", 0.9037, 0.2373, 0.149], ["Zr", 0.1257, 0.8901, 0.0375], ["O", 0.8933, 0.8971, 0.4574], ["Zr", 0.9592, 0.4003, 0.2244], ["Zr", 0.3018, 0.8962, 0.4782], ["O", 0.5625, 0.0515, 0.9387], ["O", 0.5559, 0.3827, 0.0638], ["O", 0.0772, 0.7195, 0.0536], ["O", 0.624, 0.7832, 0.4137], ["O", 0.7269, 0.9039, 0.6308], ["O", 0.8521, 0.7752, 0.2678], ["O", 0.8057, 0.0242, 0.2112], ["Zr", 0.6023, 0.767, 0.6012], ["Zr", 0.0344, 0.7307, 0.3], ["O", 0.1503, 0.5894, 0.2354], ["O", 0.5783, 0.2424, 0.3686], ["O", 0.0916, 0.3789, 0.3587], ["La", 0.4564, 0.2425, 0.9084], ["O", 0.5068, 0.8839, 0.7117], ["O", 0.1271, 0.4864, 0.88], ["O", 0.582, 0.6585, 0.7673], ["O", 0.0666, 0.9053, 0.2216], ["Zr", 0.6189, 0.0151, 0.7614], ["Zr", 0.7686, 0.6319, 0.1693], ["O", 0.2941, 0.564, 0.443], ["O", 0.7694, 0.6783, 0.6086], ["O", 0.9212, 0.3326, 0.8817], ["O", 0.6701, 0.3496, 0.8498], ["O", 0.5682, 0.5759, 0.5434], ["O", 0.6736, 0.3692, 0.6123], ["Zr", 0.8704, 0.0581, 0.5523], ["O", 0.786, 0.1156, 0.719], ["O", 0.0575, 0.1236, 0.8246], ["Zr", 0.6924, 0.73, 0.9091], ["O", 0.8713, 0.4696, 0.6761], ["Zr", 0.7509, 0.315, 0.0183], ["O", 0.1056, 0.486, 0.6332], ["O", 0.4013, 0.1872, 0.1086], ["O", 0.3599, 0.0131, 0.3526], ["O", 0.4551, 0.4627, 0.3124], ["O", 0.3144, 0.6564, 0.9849], ["Zr", 0.078, 0.2341, 0.4783], ["Zr", 0.9063, 0.7853, 0.6049], ["Zr", 0.495, 0.3035, 0.2207], ["Zr", 0.1696, 0.6502, 0.5645], ["O", 0.2951, 0.9356, 0.1137], ["La", 0.7839, 0.5127, 0.4751], ["O", 0.639, 0.6, 0.0287], ["O", 0.3054, 0.0337, 0.6081], ["O", 0.9623, 0.9694, 0.017], ["O", 0.7305, 0.8024, 0.078], ["O", 0.2449, 0.2841, 0.8575], ["Zr", 0.974, 0.5492, 0.7938], ["O", 0.9206, 0.139, 0.378], ["Zr", 0.1743, 0.5628, 0.0499], ["O", 0.7157, 0.0577, 0.4407], ["O", 0.1318, 0.129, 0.0814]]}, "structure_after_r2scan": {"lattice_angstrom": [[11.141, 0.093, 0.159], [0.093, 11.421, -0.243], [0.159, -0.243, 10.86]], "sites_fractional": [["O", 0.0236, 0.7094, 0.7052], ["O", 0.742, 0.9125, 0.8864], ["O", 0.0123, 0.682, 0.4697], ["O", 0.1971, 0.7793, 0.3854], ["Zr", 0.7453, 0.185, 0.3226], ["Zr", 0.2317, 0.4213, 0.7179], ["O", 0.6631, 0.2, 0.1561], ["Zr", 0.6823, 0.0068, 0.0556], ["O", 0.3109, 0.4489, 0.1137], ["O", 0.9093, 0.5656, 0.2862], ["Zr", 0.4546, 0.8601, 0.1512], ["O", 0.5192, 0.1483, 0.7022], ["Zr", 0.5173, 0.503, 0.7042], ["O", 0.0629, 0.0668, 0.5524], ["O", 0.9035, 0.2432, 0.5764], ["Zr", 0.488, 0.6255, 0.3753], ["Zr", 0.1477, 0.9925, 0.699], ["Zr", 0.7446, 0.8928, 0.3167], ["O", 0.8229, 0.457, 0.0978], ["Zr", 0.077, 0.2531, 0.9592], ["O", 0.4488, 0.697, 0.2102], ["Zr", 0.8018, 0.3089, 0.7293], ["O", 0.3324, 0.27, 0.3191], ["La", 0.4112, 0.201, 0.5319], ["O", 0.0826, 0.4, 0.0756], ["O", 0.7991, 0.1226, 0.975], ["O", 0.4055, 0.3653, 0.6719], ["O", 0.2027, 0.2838, 0.584], ["O", 0.5093, 0.8317, 0.9786], ["O", 0.4283, 0.771, 0.4988], ["Zr", 0.2821, 0.1059, 0.2071], ["O", 0.2096, 0.8257, 0.6255], ["O", 0.1956, 0.9035, 0.8617], ["Zr", 0.8997, 0.0199, 0.861], ["O", 0.8211, 0.3457, 0.3398], ["O", 0.1371, 0.1332, 0.32], ["O", 0.5803, 0.9703, 0.212], ["O", 0.9592, 0.9347, 0.6947], ["O", 0.3229, 0.5885, 0.6965], ["O", 0.4698, 0.4749, 0.883], ["Zr", 0.4692, 0.5396, 0.0628], ["Zr", 0.9938, 0.0742, 0.2046], ["Zr", 0.2572, 0.4455, 0.3025], ["La", 0.3634, 0.7693, 0.8157], ["O", 0.6605, 0.5755, 0.3017], ["O", 0.8419, 0.6567, 0.8996], ["O", 0.9277, 0.2367, 0.134], ["Zr", 0.1318, 0.8832, 0.0377], ["O", 0.8951, 0.8959, 0.4443], ["Zr", 0.9608, 0.4053, 0.2238], ["Zr", 0.3066, 0.892, 0.4669], ["O", 0.565, 0.0709, 0.9318], ["O", 0.5647, 0.3789, 0.0734], ["O", 0.0877, 0.7181, 0.074], ["O", 0.6338, 0.7872, 0.4048], ["O", 0.732, 0.9016, 0.6285], ["O", 0.8663, 0.768, 0.2522], ["O", 0.8087, 0.0283, 0.2057], ["Zr", 0.6074, 0.7725, 0.5945], ["Zr", 0.0441, 0.7316, 0.2862], ["O", 0.1435, 0.5739, 0.2375], ["O", 0.5777, 0.251, 0.3832], ["O", 0.0915, 0.3694, 0.3533], ["La", 0.4601, 0.2582, 0.8967], ["O", 0.507, 0.889, 0.7078], ["O", 0.121, 0.5204, 0.8681], ["O", 0.5757, 0.6756, 0.7725], ["O", 0.0702, 0.9104, 0.2228], ["Zr", 0.6189, 0.0192, 0.7566], ["Zr", 0.7711, 0.6246, 0.1724], ["O", 0.301, 0.5621, 0.4369], ["O", 0.773, 0.6776, 0.6037], ["O", 0.914, 0.3137, 0.8856], ["O", 0.6749, 0.3026, 0.8685], ["O", 0.5642, 0.5856, 0.5385], ["O", 0.659, 0.3974, 0.646], ["Zr", 0.87, 0.0527, 0.5508], ["O", 0.7882, 0.1114, 0.7244], ["O", 0.0559, 0.1098, 0.8265], ["Zr", 0.6813, 0.7387, 0.9245], ["O", 0.8759, 0.4634, 0.686], ["Zr", 0.7595, 0.3024, 0.0262], ["O", 0.1091, 0.5058, 0.623], ["O", 0.407, 0.187, 0.1048], ["O", 0.3627, 0.9944, 0.3292], ["O", 0.4543, 0.4681, 0.2822], ["O", 0.3284, 0.6474, 0.9925], ["Zr", 0.0682, 0.2304, 0.4754], ["Zr", 0.905, 0.787, 0.5903], ["Zr", 0.5005, 0.295, 0.223], ["Zr", 0.1758, 0.6556, 0.557], ["O", 0.2976, 0.9345, 0.1046], ["La", 0.7695, 0.4997, 0.4841], ["O", 0.6341, 0.6083, 0.0367], ["O", 0.2971, 0.0327, 0.5969], ["O", 0.974, 0.9643, 0.0147], ["O", 0.7106, 0.8107, 0.1066], ["O", 0.2241, 0.3009, 0.8627], ["Zr", 0.9669, 0.572, 0.7893], ["O", 0.9217, 0.135, 0.3746], ["Zr", 0.179, 0.5582, 0.0438], ["O", 0.7168, 0.0519, 0.4411], ["O", 0.1418, 0.1216, 0.079]]}, "run_times": ["r²SCAN and HSE06 on the channel's crystal in our DFT code (8 atoms): 40 s on 16 vCPUs (AMD EPYC).", "melt, quench and vibrations of the glass with PET-MAD, 6 runs (103 atoms): 1,222 to 3,414 s each on 4 vCPUs (AMD EPYC, Intel Xeon).", "r²SCAN relaxation of the glass in our DFT code, 6 runs (103 atoms): 112 to 885 s each on 16 vCPUs (AMD EPYC, Intel Xeon).", "levels of the glass in our DFT code, once with HSE06 and twice with dielectric-dependent PBE0, 6 runs (103 atoms): 249 to 346 s each on 16 vCPUs (AMD EPYC, Intel Xeon).", "melt and quench of the insulator on the channel with PET-MAD, 10 runs (219 atoms): 599 to 1,039 s each on 16 vCPUs (AMD EPYC, Intel Xeon).", "r²SCAN relaxation of the stack in our DFT code, 10 runs (219 atoms): 155 to 654 s each on 16 vCPUs (Intel Xeon)."]}